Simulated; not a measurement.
{"formula": "Ti3CrB4", "space_group": "Pm", "property": "relaxed structure and formation energy", "method": {"name": "r²SCAN", "program": "dft", "known_error": "On magnetic metals in our tests, it missed measured formation enthalpies by 0.08 eV per atom and volumes by 2% on average. Its competing phases and elements may have used any of our builds. Put on one zero, their energies agreed within 0.13 meV per atom in nine of ten, but about one magnetic run in fifty ended in another state."}, "notes": ["A learned potential took the relaxation's first steps, and DFT finished it. No distortion of lower symmetry was looked for, except any that an order of spins or orbitals brings, so the crystal may be unstable against one.", "The hull is built from a list of measured and predicted phases of these elements, in the same method. Most of those were relaxed by a learned potential and then loosely by DFT, which in a few left the potential's cell as it was.", "In our tests the cohesive energies of 22 transition metals missed by 0.4 eV per atom on average, and a compound carries its elements' errors in proportion.", "The states at the Fermi level are averaged over about 0.1 eV.", "A label such as Ti1 counts that element's sites, in the structure's order.", "Our list of phases has no other structure of this formula, so none was compared.", "r²SCAN puts the magnetic metals Cr, Fe and Co too low in energy beside many of their compounds, so one that has been made can seem unstable, most of all where that element is among its competing phases. In our tests, the formation energies of CoSb, Co₂P, Zr₂Co, HfCo₂, FeGe, FeSi and Cr₃Si lay about 0.1 to 0.2 eV per atom above measured ones, but those of Pt's alloys with Cr or Fe (CrPt₃, FePt, FePt₃ and Fe₃Pt) lay about as far below.", "r²SCAN can give a metal moments that are too large, or that the real one lacks, and can choose the wrong order."], "caution": "Some of these results are doubtful; see the notes after them.", "structure": {"cell": {"a": 4.464, "b": 3.006, "c": 5.926, "beta": 91.2}, "sites": [["Ti", "1a", 0, 0, 0], ["Ti", "1a", 0.2567, 0, 0.4888], ["Ti", "1b", 0.5048, 0.5, 0.8437], ["Cr", "1b", 0.7552, 0.5, 0.3492], ["B", "1a", 0.491, 0, 0.1443], ["B", "1a", 0.7731, 0, 0.629], ["B", "1b", 0.2897, 0.5, 0.2002], ["B", "1b", 0.9773, 0.5, 0.692]], "relaxed_in": "r²SCAN", "before_relaxation": {"source": "a guess, made by putting other elements into another crystal's structure, and relaxing or resizing it with learned potentials", "space_group": "Pm", "cell": {"a": 4.453, "b": 3.006, "c": 5.91, "beta": 91.13}, "sites": [["Ti", "1a", 0, 0, 0], ["Ti", "1a", 0.2598, 0, 0.486], ["Ti", "1b", 0.506, 0.5, 0.8411], ["Cr", "1b", 0.7568, 0.5, 0.3471], ["B", "1a", 0.4949, 0, 0.1421], ["B", "1a", 0.7755, 0, 0.6256], ["B", "1b", 0.2933, 0.5, 0.1992], ["B", "1b", 0.9801, 0.5, 0.6898]]}}, "values": {"formation_energy_eV_per_atom": -0.795, "energy_above_hull_meV_per_atom": 73, "cohesive_energy_eV_per_atom": 6.08, "band_gap_eV": 0.0, "states_at_fermi_level_per_eV_per_atom": 0.38, "unenhanced_sommerfeld_coefficient_mJ_per_K2_per_mol_of_atoms": 0.89, "density_g_per_cm3": 4.99, "volume_Å3_per_atom": 9.94, "magnetic_order": "ferromagnetic", "kind_of_order_is_decided_in_this_method": false, "net_moment_μB_per_formula_unit": 0.52, "dimensions_of_bonding": 3, "is_polar": true, "nearest_neighbours_Å": {"B–B": 1.79, "Cr–B": 2.24, "Ti–B": 2.28}, "neighbours": {"Ti1": "7 B at 2.30 to 2.44 Å, 2 Cr at 2.80 Å and 8 Ti at 2.81 to 3.26 Å", "Ti2": "7 B at 2.28 to 2.43 Å, 6 Ti at 2.79 to 3.26 Å and 4 Cr (2 at 2.81 and 2 at 2.82 Å)", "Ti3": "7 B at 2.31 to 2.50 Å, 8 Ti at 2.79 to 3.01 Å and 2 Cr at 3.16 and 3.18 Å", "Cr": "7 B (4 at 2.24, 2 at 2.25 and 1 at 2.56 Å), 8 Ti at 2.80 to 3.18 Å and 2 Cr at 3.01 Å", "B1 and B2": "2 B at 1.79 Å (114 to 115° apart), 2 Cr at 2.24 to 2.25 Å and 5 Ti at 2.31 to 2.44 Å", "B3": "2 B at 1.79 Å (115° apart), 2 Cr at 2.24 and 2.56 Å and 5 Ti (2 at 2.28, 2 at 2.30 and 1 at 2.34 Å)", "B4": "2 B at 1.79 Å (114° apart), 1 Cr at 2.24 Å and 6 Ti (3 at 2.31, 2 at 2.36 and 1 at 2.50 Å)"}, "lowest_mixture_of_other_formulas": [{"formula": "Ti3B4", "space_group": "Immm", "share_of_atoms": 0.875, "formation_energy_eV_per_atom": -0.993, "structure_is_from": "the Materials Project"}, {"formula": "Cr", "share_of_atoms": 0.125}], "energy_above_that_mixture_meV_per_atom": 73}, "notes_on_the_results": {"notes": ["The formation energy is relative to ω-Ti (lower in r²SCAN than its usual form), antiferromagnetic bcc Cr and α-rhombohedral B.", "The relaxed crystal is itself among the listed phases, one built by analogy with a form of Ti₃MoB₄.", "The magnetic order is undecided, since the lowest states are too close to rank with confidence."]}, "run_times": {"relaxation_and_ground_state": ["The learned potential PET-OMat, first guess at the structure, which DFT may not use (8 atoms): 8 s on 4 vCPUs (AMD EPYC).", "r²SCAN single point, 9 runs (8 atoms): from 17 s (120 k-points, spin-polarised) to 61 s (432 k-points, spin-polarised, light settings) on 4 vCPUs (Intel Xeon), summing to 4.6 min.", "r²SCAN single point, 13 runs (spin-polarised): from 12 s (8 atoms, 1,056 k-points) to 4.1 min (32 atoms, 288 k-points) on 16 vCPUs, summing to 11 min.", "r²SCAN relaxation, 4 runs (spin-polarised): from 21 s (8 atoms, 500 k-points, 6 steps) to 2.9 min (32 atoms, 5×5×5 k-mesh, 5 steps) on 16 vCPUs, summing to 4.4 min.", "r²SCAN single point, 4 runs (16 atoms, spin-polarised, light settings): from 55 s to 1.8 min (both of those: 192 k-points) on 16 vCPUs (Intel Xeon), summing to 5.6 min.", "r²SCAN single point with band energies (8 atoms, 1,056 k-points, bands at 698 k-points, spin-polarised): 47 s on 16 vCPUs (Intel Xeon).", "Together these used 6.0 vCPU-hours."]}}